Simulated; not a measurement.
{"formula": "Pt9Sn2Ge", "space_group": "P4/mmm", "property": "Mössbauer parameters", "of": {"nucleus": "119Sn"}, "method": {"name": "r²SCAN", "program": "dft", "known_error": "In our tests its isomer shifts missed 27 measured ones by 0.12 mm/s on average, and its splittings were typically a quarter off, and too large for tin(II)."}, "notes": ["The parameters are for atoms at rest. Velocities are for the γ ray of 23.87 keV. The splitting has the sign of eQVzz, for the excited level's tabulated quadrupole moment Q of −132 mb (Stone, IAEA, INDC(NDS)-0833, 2021).", "The isomer shift is against CaSnO₃ or SnO₂, from the density at the nucleus by a straight line that is fitted to the measured shifts of 27 sites. How well it ranks similar crystals hasn't been tested.", "Spin–orbit coupling is left out, which can move the gradients at and beside Pt and Sn. In our tests it moved some heavy elements' by next to nothing, and Bi's in Bi₂Se₃ by over half."], "values": {"sites": {"Sn": {"isomer_shift_mm_per_s": 1.4, "quadrupole_splitting_mm_per_s": -0.06, "Vzz_1e21_V_per_m2": 0.78, "asymmetry": 0, "Vzz_axis": "along c"}}}, "structure": {"cell": {"a": 4, "c": 11.957}, "sites": [["Pt", "1a", 0, 0, 0], ["Pt", "2e", 0, 0.5, 0.5], ["Pt", "2g", 0, 0, 0.3302], ["Pt", "4i", 0, 0.5, 0.1603], ["Sn", "2h", 0.5, 0.5, 0.3307], ["Ge", "1c", 0.5, 0.5, 0]], "relaxed_in": "r²SCAN", "starting_structure": "a calculated one from the Alexandria database"}, "ground_state": {"method": "r²SCAN", "program": "dft", "energy_above_hull_meV_per_atom": 48, "magnetic_order": "none"}, "notes_on_the_results": {"notes": ["By Löwdin's projections, Sn's valence shell holds 1.44 s and 2.56 p electrons, of which the p orbital along the axis of Vzz holds 0.85 electrons, and the two across it 0.86 each on average. These counts move charge from anions to cations, so they compare only between sites with like neighbours, and to about 0.03 electron. In our tests an imbalance of under 0.2 electron followed the gradient poorly. In a few test crystals an s electron was worth about +3.6 mm/s of shift, and a p electron −0.4.", "The remaining notes are on the crystal's structure and ground state.", "Spin–orbit coupling takes the ground state's density of states at the Fermi level from 0.32 to 0.39 per eV per atom."]}, "run_times": {"this_property": ["r²SCAN single point with electric field gradients (12 atoms, 968 k-points): 16 s on 16 vCPUs (Intel Xeon).", "r²SCAN single point with electric field gradients (12 atoms, 432 k-points): 49 s on 4 vCPUs (Intel Xeon).", "r²SCAN single point (12 atoms, 432 k-points): 56 s on 4 vCPUs (Intel Xeon).", "Together these used 11 vCPU-minutes."]}}